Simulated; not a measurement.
{"formula": "Pr4Mn2As5", "space_group": "P-3m1", "property": "plasma frequency and Fermi velocity", "method": {"name": "r²SCAN", "program": "Our DFT code and BoltzTraP2 26.3.1", "known_error": "In our tests on 28 metals, its plasma frequencies missed the measured ones by 13% in the median and were mostly too high, most of all in the magnets Fe and FeSn, at 1.7 and 2.6 times the measured."}, "notes": ["BoltzTraP2 interpolated the bands from 100 irreducible k-points. The sums over the Fermi surface are at 300 K, without spin–orbit coupling. The plasma frequency is Drude's, unscreened. All electrons are taken to have one mean free path λ, which isn't calculated. Correlations that make electrons heavier are left out.", "These are the figures of the magnetic order that is given, and can change much with that order.", "The remaining notes are on the crystal's structure and ground state.", "Pr is calculated as trivalent, with its 4f electrons held in the core, so their moment and levels are left out. Its PAW file is pslibrary's, regenerated with an added f projector that was set by agreement with VASP.", "r²SCAN can give a metal moments that are too large, or that the real one lacks, and can choose the wrong order."], "structure": {"cell": {"a": 4.282, "c": 17.558}, "sites": [["Pr", "2c", 0, 0, 0.2965], ["Pr", "2d", "1/3", "2/3", 0.099], ["Mn", "2d", "1/3", "2/3", 0.5489], ["As", "1a", 0, 0, 0], ["As", "2d", "1/3", "2/3", 0.4057], ["As", "2d", "1/3", "2/3", 0.7987]], "relaxed_in": "r²SCAN", "starting_structure": "a calculated one from the Materials Project"}, "values": {"plasma_frequency_eV": 2.09, "rms_fermi_velocity_1e5_m_per_s": 3.99, "resistivity_times_mean_free_path_1e-16_ohm_m2": 46.0, "lowest_plasma_frequency_eV": 1.25, "highest_plasma_frequency_eV": 2.4, "resistivity_times_mean_free_path_along_best_axis_1e-16_ohm_m2": 35.6, "resistivity_times_mean_free_path_along_worst_axis_1e-16_ohm_m2": 111}, "ground_state": {"method": "r²SCAN", "program": "our DFT code", "energy_above_hull_meV_per_atom": 0, "magnetic_order_without_4f_moments": "antiferromagnetic"}, "notes_on_the_results": {"notes": ["The plasma frequency is 2.40 eV in the ab plane and 1.25 along c, with a root mean square of 2.09. On their own k-mesh, these sums have 0.27 states per eV and atom at the Fermi level.", "The resistivity times λ is 35.6 × 10⁻¹⁶ Ω m² in the ab plane and 111 along c, with a harmonic mean of 46.0."]}, "run_times": {"this_property": ["Our DFT code, r²SCAN single point with band energies, 3 runs (11 atoms, 432 k-points, spin-polarised): from 36 s (bands at 38 k-points) to 52 s (bands at 320 k-points) on 16 vCPUs (AMD EPYC), summing to 2.1 min.", "BoltzTraP2, band interpolation and Boltzmann transport, 2 runs (11 atoms, 8 bands): 3 s (38 irreducible k-points) and 3 s (100 irreducible k-points) on 4 vCPUs (AMD EPYC).", "Together these used 34 vCPU-minutes."]}}